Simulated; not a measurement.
{"formula": "SrLa8Co4", "space_group": "I4/m", "property": "magnetic ground state among collinear orders", "method": {"name": "r²SCAN", "program": "dft", "known_error": "On metals of V to Ni other than oxides and halides in our tests, it told rightly whether a magnet has a net moment or is an antiferromagnet in 82 of 96, made strong magnets' net moments 14% too large on average, and gave moments to 13 of 22 that have no magnetic order. Its competing phases and elements may have used any of our builds. Put on one zero, their energies agreed within 0.13 meV per atom in nine of ten, but about one magnetic run in fifty ended in another state."}, "notes": ["r²SCAN puts the magnetic metals Cr, Fe and Co too low in energy beside many of their compounds, so one that has been made can seem unstable, most of all where that element is among its competing phases."], "values": {"magnetic_order": "none", "kind_of_order_is_decided_in_this_method": true, "net_moment_μB_per_formula_unit": 0.0}, "structure": {"cell": {"a": 13.932, "c": 4.272}, "sites": [["Sr", "2a", 0, 0, 0], ["La", "8h", 0.0423, 0.3361, 0], ["La", "8h", 0.3003, 0.349, 0], ["Co", "8h", 0.1476, 0.6702, 0]], "relaxed_in": "r²SCAN", "starting_structure": "a calculated one from the Alexandria database"}, "ground_state": {"method": "r²SCAN", "program": "dft", "energy_above_hull_meV_per_atom": 86}, "notes_on_the_results": {"notes": ["No lower state came from starting with parallel spins. The first, coarse run had moments, which died in the relaxation."]}}